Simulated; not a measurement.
{"formula": "RbThS2F", "space_group": "P2_1/m", "property": "relaxed structure and formation energy", "method": {"name": "r²SCAN+rVV10", "program": "our DFT code"}, "notes": ["A learned potential took the relaxation's first steps, and DFT finished it. No distortion of lower symmetry was looked for, except any that an order of spins or orbitals brings, so the crystal may be unstable against one.", "The values with spin–orbit coupling rest on a further run, with no atom moved. All the others leave it out. In our tests on ThN and ThTe, the coupling raised the formation energy by 0.01 eV per atom in our DFT code, but by 0.06 and 0.03 in VASP.", "The hull is built from a list of measured and predicted phases of these elements, in the same method. Most of those were relaxed by a learned potential and then loosely by DFT, which in a few left the potential's cell as it was.", "In our tests the cohesive energies of Th to Cm missed by up to 1 eV per atom.", "A label such as S1 counts that element's sites, in the structure's order.", "The formation energy is relative to bcc Rb, fcc Th, orthorhombic S₈ and F₂ molecules.", "Our list of phases has no other structure of this formula, so none was compared.", "Thorium has no stable isotope, so this crystal is radioactive.", "The gap in r²SCAN+rVV10 is typically 20 to 30% too narrow, by our tests."], "values": {"formation_energy_eV_per_atom": -2.611, "energy_above_hull_meV_per_atom": 45, "cohesive_energy_eV_per_atom": 5.46, "band_gap_eV": 3.38, "gap_is_direct": false, "least_direct_gap_eV": 3.41, "density_g_per_cm3": 4.67, "volume_Å3_per_atom": 28.46, "magnetic_order": "none", "formation_energy_with_spin_orbit_eV_per_atom": -2.612, "band_gap_with_spin_orbit_eV": 3.36, "least_direct_gap_with_spin_orbit_eV": 3.39, "dimensions_of_bonding": 3, "is_polar": false, "nearest_neighbours_Å": {"Th–F": 2.17, "Th–S": 2.74, "Rb–F": 2.76}, "neighbours": {"Rb": "2 F at 2.76 Å (99° apart) and 5 S (2 at 3.46 and 3 at 3.49 Å)", "Th": "1 F at 2.17 Å and 5 S (2 at 2.74, 1 at 2.84 and 2 at 2.86 Å) [ThFS₅ octahedron, angles 82 to 99°]", "S1": "2 Th at 2.74 Å (99° apart) and 3 Rb (2 at 3.46 and 1 at 3.49 Å)", "S2": "3 Th (1 at 2.84 and 2 at 2.86 Å) and 2 Rb at 3.49 Å", "F": "1 Th at 2.17 Å and 2 Rb at 2.76 Å"}, "lowest_mixture_of_other_formulas": [{"formula": "Rb2ThS3", "space_group": "C2/m", "share_of_atoms": 0.465, "formation_energy_eV_per_atom": -1.954, "structure_is_from": "Alexandria"}, {"formula": "Rb7Th6F31", "space_group": "R3", "share_of_atoms": 0.284, "formation_energy_eV_per_atom": -4.094, "structure_is_by_analogy": true}, {"formula": "ThS2", "space_group": "Pnma", "share_of_atoms": 0.252, "formation_energy_eV_per_atom": -2.329, "structure_is_from": "the Materials Project"}], "energy_above_that_mixture_meV_per_atom": 45}, "structure": {"cell": {"a": 7.884, "b": 4.188, "c": 9.036, "beta": 107.47}, "sites": [["Rb", "2e", 0.217, 0.25, 0.3034], ["Th", "2e", 0.3105, 0.25, 0.8158], ["S", "2e", 0.6775, 0.25, 0.3771], ["S", "2e", 0.6826, 0.25, 0.9676], ["F", "2e", 0.0224, 0.25, 0.7615]], "relaxed_in": "r²SCAN+rVV10", "before_relaxation": {"source": "a calculated one from the Alexandria database", "space_group": "P2_1/m", "cell": {"a": 8.135, "b": 4.2, "c": 9.209, "beta": 107.27}, "sites": [["Rb", "2e", 0.2198, 0.25, 0.3075], ["Th", "2e", 0.3129, 0.25, 0.8198], ["S", "2e", 0.6712, 0.25, 0.3681], ["S", "2e", 0.6739, 0.25, 0.9666], ["F", "2e", 0.0306, 0.25, 0.7637]]}}, "notes_on_the_results": {"notes": ["Through its 5 S and 1 F, Th shares edges with 4 Th. That count leaves out Rb.", "No moments survive from a start with parallel spins.", "The band gap is indirect, from a point near k = (0.02, 0.26, −0.48) to the zone-boundary point k = (0.5, 0, 0). The least direct gap lies at Γ. Here k is in the reciprocal axes of the conventional cell."], "on_the_method": {"known_error": "On compounds with a large volume per atom in our tests, it missed measured formation enthalpies by 0.06 eV per atom and volumes by 1.7% on average. Its competing phases and elements may have used any of our builds. Put on one zero, their energies agreed within 0.13 meV per atom in nine of ten, but about one magnetic run in fifty ended in another state."}}, "run_times": {"relaxation_and_ground_state": ["The learned potential PET-MAD, first guess at the structure, which DFT may not use (10 atoms): 10 s on 4 vCPUs (AMD EPYC).", "Our DFT code, r²SCAN+rVV10 single point, 2 runs (10 atoms): 9 s (36 k-points, spin-polarised) and 14 s (24 k-points) on 4 vCPUs.", "Our DFT code, r²SCAN+rVV10 single point (10 atoms, 144 k-points): 7 s on 16 vCPUs (Intel Xeon).", "Our DFT code, r²SCAN+rVV10 relaxation (10 atoms, 36 k-points, 7 steps): 6 s on 16 vCPUs (Intel Xeon).", "Our DFT code, r²SCAN+rVV10 single point with band energies (10 atoms, 36 k-points, bands at 84 k-points): 12 s on 16 vCPUs (Intel Xeon).", "Our DFT code, r²SCAN+rVV10 single point with band energies, 2 runs (10 atoms, 36 k-points): 6 s (bands at 15 k-points) and 19 s (bands at 40 k-points) on 4 vCPUs.", "Our DFT code, r²SCAN+rVV10+SOC single point with band energies (10 atoms, 24 k-points, bands at 15 k-points): 6 s on 16 vCPUs (Intel Xeon).", "Together these used 12 vCPU-minutes."]}}